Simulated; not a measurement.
{"formula": "BaCr3(BO3)4", "space_group": "R32", "property": "magnetocrystalline anisotropy and orbital moments", "method": {"name": "r²SCAN with spin–orbit coupling, by second variation with a local stand-in for r²SCAN's exchange–correlation kernel in the spins' response", "program": "dft", "known_error": "On 20 ferromagnetic metals in our tests, given their measured structures and orders, it had the measured easy direction for 15 and the anisotropy constant within a factor of two for 10, but another order can reverse its sign."}, "notes": ["The finest k-mesh has 1,728 points, with 118 empty bands and a smearing of 0.1 eV.", "The remaining notes are on the crystal's structure and ground state.", "r²SCAN+U can choose the wrong magnetic order, or give one to a crystal that really has none."], "caution": "The crystal's structure or ground state is in some doubt; see the notes after the results.", "structure": {"cell": {"a": 9.566, "c": 7.734}, "sites": [["Ba", "3a", 0, 0, 0], ["Cr", "9d", 0.5563, 0, 0], ["B", "3b", 0, 0, 0.5], ["B", "9e", 0.4394, 0, 0.5], ["O", "9e", 0.5862, 0, 0.5], ["O", "9e", 0.8542, 0, 0.5], ["O", "18f", 0.0298, 0.2234, 0.2064]], "relaxed_in": "r²SCAN+U (U = 1 eV on Cr)", "starting_structure": "a calculated one from the Alexandria database"}, "values": {"anisotropy_constant_MJ_per_m3": null}, "ground_state": {"method": "r²SCAN+U", "program": "dft", "energy_above_hull_meV_per_atom": 92, "magnetic_order": "ferromagnetic"}, "notes_on_the_results": {"notes": ["None of the figures below is given as a value, since it is an oxide or a halide that comes out as a metal, which is often false and then spoils the anisotropy.", "Spin–orbit coupling is added to the collinear state by second variation. In r²SCAN the spin moments within atomic spheres are Cr 2.18 μB. This calculation leaves out the U, so its moments and gap differ from the ground state's. The net spin moment gives μ₀M = 0.46 T.", "The spins come out lying in the plane at right angles to c. Along c they cost 0.058 meV per magnetic atom more, so K = −0.137 MJ/m³, to within about 0.129 from the k-points and their smearing.", "Orbital moments within atomic spheres, in second variation, with the spins along c and then along a, and positive where parallel to the atom's spin: Cr −0.034 and −0.038 μB.", "The remaining notes are on the crystal's structure and ground state.", "The ground state's Fermi level lies about 0.3 eV below a gap of about 2.5 eV, with 1 hole between them for every 20 atoms. A functional without exact exchange, or a high symmetry, can spread out a carrier that the real crystal traps.", "The crystal comes out as a metal with its U, which suits insulators: a U favours moments, and an order of charges or orbitals that would open a gap can be missed."]}, "run_times": {"this_property": ["r²SCAN single point with force-theorem magnetic anisotropy, 2 runs (20 atoms, 6×6×6 k-mesh, spin-polarised): 75 s and 3.7 min (12×12×12 k-mesh for the non-self-consistent bands) on 16 vCPUs (AMD EPYC).", "pymatgen, Ewald sums of magnetic dipoles: 1 s on 4 vCPUs (AMD EPYC).", "Together these used 79 vCPU-minutes."]}}